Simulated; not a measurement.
{"material": "Hf0.75Zr0.25O2 with Ca on 6.25% of the cation sites and compensating vacancies on 3.12% of the O sites, stress-free", "series": ["Fluorite oxides with 2 Ca on cation sites and 2 anion vacancies, in a cell of 32 formula units, stress-free: the host changes", "Hf0.75Zr0.25O2 with 2 X on cation sites and 2 anion vacancies, in a cell of 32 formula units, stress-free: the element X changes", "Hf0.75Zr0.25O2 with n Ca on cation sites and n anion vacancies, in a cell of 32 formula units, stress-free: the number n changes"], "method": "Plane-wave PAW DFT in our DFT code, with static nuclei, in a neutral periodic cell of 32 formula units, Hf23Zr7Ca2O62. Structures were searched with the learned potential PET-MAD, which also proposed the steps, and relaxed on r²SCAN+rVV10's forces at the k-point (¼, ¼, ¼). Values in r²SCAN, PBEsol and LDA are each relaxed again in that functional, on its own lattice, and HSE06's are single points on the r²SCAN+rVV10 structures. Energies, gaps and charges are taken on four k-points that include Γ, after a search for lower electronic states, which also tries spin in the main method, and in the others if the gap is narrow. A gap is between the last filled and the first empty level there, a defect's included. The smooth cutoff is centred at 570 eV, or 510 eV in HSE06. The cell's edges are free and its angles held, but for the monoclinic phase's own. The polar phase's long axis is a, its polar and spacer layers alternate along b, and its polar axis is c. Space groups are those of the pure oxides. Each phase was tested for a plateau by relaxing its atoms further, towards 0.001 eV/Å, and then its cell if they moved, and any fall of over 0.5 meV per formula unit was kept. The cations are in one fixed quasi-random arrangement. Coordinations are Hoppe's effective ones, with their weighted bond lengths. PET-MAD tried each compensating vacancy or guest anion on each site in turn, separately in each stress-free phase. With several such vacancies that reaches only a few of their arrangements, so a phase's lowest one may lie several to tens of meV per formula unit under the one that is given. The search for the tetragonal phase leans against forms in which Hf and Zr lose their eighth bond, and of two searches for a sevenfold phase, one that keeps it whole is preferred to one that half collapses. Two cells' levels are lined up by the mean electrostatic potential at their O atoms. There is no vibrational, surface or interface energy.", "known_errors": ["The checks against measurements give mean differences, for r²SCAN+rVV10 unless another method is named. Our marks were set beforehand. A value's is in brackets, and changes between compositions or stresses have to be within 50% of their size, with 80% going the right way.", "The polar phase's lattice constants, against measured ones of HfO2 with Ce, Y or Zr and of ZrO2: 0.6% off on 16 values (mark 1%). This met our marks.", "The HSE06 gap, against a film of Hf0.5Zr0.5O2: 6% too high on 1 value (mark 10%). This met our marks.", "The tetragonal phase's energy over the monoclinic's at 0 K, against the heats of that change in hot HfO2 and ZrO2: 28% too high on 2 values (mark 30%); the change is 98% off. This missed our marks.", "Whether the dopants with which one lab found a high remanent polarisation (Y, La, Sr, Ba, Nd, Sm and Er) favour polar over monoclinic HfO2, at 6.25%, more than those with a low one (Al, Ga, In, Mg, Co and Ni): 42 of 42 pairs go the right way. This met our marks. The order within either group wasn't tested.", "Which way HfO2's phases move with more Y, Sr, Ba, Mg or Ce, against experiment: 5 of 6 go the right way. This met our marks. The wrong one is Mg's.", "Other dopants weren't checked, nor the effects of vacancies or strain.", "VASP's r²SCAN+rVV10 differs by 6% on 23 energies (of 36 meV per formula unit on average).", "In undoped crystals, on 33 energies (of 47 meV per formula unit on average), the differences from the RPA are 6% for r²SCAN+rVV10, 33% for r²SCAN, 13% for PBEsol, 35% for LDA and 50% for HSE06.", "A doped cell's stress-free phases are searched twice, the second time harder. So a lower form may remain.", "Another quasi-random arrangement of the dopants changed 84 energies between phases by 24% on average, and 28 meV per formula unit at most."], "doubts": ["Some of these results are doubtful; see the notes after them."], "energy_over_the_polar_phase_meV_per_formula_unit": {"monoclinic (P2₁/c)": {"r²SCAN+rVV10": -29.3, "r²SCAN": -45.1, "PBEsol": -45.0, "LDA": -33.3, "HSE06": -55.3, "methods_agree_on_the_sign": "yes"}, "antipolar orthorhombic (Pbca)": {"r²SCAN+rVV10": -23.0, "r²SCAN": -19.8, "PBEsol": -18.9, "LDA": -20.9, "HSE06": -15.6, "methods_agree_on_the_sign": "yes"}, "tetragonal (P4₂/nmc)": {"r²SCAN+rVV10": -15.5, "r²SCAN": -11.7, "PBEsol": -14.3, "LDA": -23.1, "HSE06": -14.2, "methods_agree_on_the_sign": "yes"}}, "lowest_of_these": {"r²SCAN+rVV10": "monoclinic", "r²SCAN": "monoclinic", "PBEsol": "monoclinic", "LDA": "monoclinic", "HSE06": "monoclinic"}, "r²SCAN+rVV10_over_the_polar_phase_in_two_other_quasi_random_arrangements_searched_once_meV_per_formula_unit": [{"monoclinic": -30.9, "antipolar": -41.4, "tetragonal": -16.1, "Pbcn": 92.2}, {"monoclinic": -30.3, "antipolar": -20.2, "tetragonal": -7.7}], "changes": {"from": "Hf0.75Zr0.25O2, stress-free", "the monoclinic (P2₁/c) phase's energy over the polar phase's, in meV per formula unit": {"r²SCAN+rVV10": 12.2, "r²SCAN": 13.6, "PBEsol": 13.6, "LDA": 13.5, "HSE06": 12.2, "methods_agree_on_the_sign": "yes"}, "the antipolar orthorhombic (Pbca) phase's energy over the polar phase's, in meV per formula unit": {"r²SCAN+rVV10": -4.7, "r²SCAN": -5.3, "PBEsol": -3.5, "LDA": -3.6, "HSE06": -3.6, "methods_agree_on_the_sign": "yes"}, "the tetragonal (P4₂/nmc) phase's energy over the polar phase's, in meV per formula unit": {"r²SCAN+rVV10": -83.0, "r²SCAN": -81.1, "PBEsol": -77.1, "LDA": -76.8, "HSE06": -79.8, "methods_agree_on_the_sign": "yes"}, "the polar phase's gap, in eV": {"r²SCAN+rVV10": -0.76, "r²SCAN": -0.67, "PBEsol": -0.59, "LDA": -0.65, "HSE06": -0.75, "methods_agree_on_the_sign": "yes"}, "the polar phase's last filled and first empty levels, in eV": {"HSE06": [0.01, -0.75]}}, "phases": {"polar orthorhombic (Pca2₁)": {"search": "PET-MAD relaxed 171 starts, of which 167 kept this phase, and r²SCAN+rVV10 refined 18.", "r²SCAN+rVV10": {"a_b_c_A": [5.249, 5.033, 5.093], "volume_per_cation_site_A3": 33.63, "by_element": {"Ca": {"coordination": 5.9, "bond_A": 2.305, "bader_charge_e": 1.58}, "Hf": {"coordination": 6.6, "bond_A": 2.127, "bader_charge_e": 2.72}, "Zr": {"coordination": 6.4, "bond_A": 2.131, "bader_charge_e": 2.68}, "O": {"coordination": 3.4, "bond_A": 2.132, "bader_charge_e": -1.36}}, "mean_anion_shifts_from_fluorite_A": {"tetragonal_along_a": 0.336, "polar_along_c": 0.267, "antipolar_along_c": 0.267}, "rms_shift_from_the_pure_phase_A": 0.12}, "r²SCAN": {"a_b_c_A": [5.265, 5.044, 5.108]}, "PBEsol": {"a_b_c_A": [5.244, 5.029, 5.089]}, "LDA": {"a_b_c_A": [5.196, 4.99, 5.045]}, "gap_eV": {"r²SCAN+rVV10": 3.92, "r²SCAN": 4.0, "PBEsol": 3.53, "LDA": 3.49, "HSE06": 5.07}, "lowest_sites_found": [{"what": "anion vacancy", "bonded_sites": ["Ca", "Hf", "Hf"], "nearest_dopant_A": 2.0, "nearest_vacancy_A": 6.9}, {"what": "anion vacancy", "bonded_sites": ["Ca", "Hf", "Zr"], "nearest_dopant_A": 2.0, "nearest_vacancy_A": 6.9}]}, "monoclinic (P2₁/c)": {"search": "PET-MAD relaxed 171 starts, of which 171 kept this phase, and r²SCAN+rVV10 refined 18.", "r²SCAN+rVV10": {"a_b_c_A": [5.285, 5.116, 5.208], "angles_deg": [90.0, 90.0, 99.2], "volume_per_cation_site_A3": 34.75, "by_element": {"Ca": {"coordination": 5.8, "bond_A": 2.275, "bader_charge_e": 1.57}, "Hf": {"coordination": 6.6, "bond_A": 2.124, "bader_charge_e": 2.72}, "Zr": {"coordination": 6.4, "bond_A": 2.125, "bader_charge_e": 2.67}, "O": {"coordination": 3.4, "bond_A": 2.13, "bader_charge_e": -1.36}}}, "r²SCAN": {"a_b_c_A": [5.314, 5.138, 5.209], "angles_deg": [90.0, 90.0, 99.4]}, "PBEsol": {"a_b_c_A": [5.291, 5.121, 5.199], "angles_deg": [90.0, 90.0, 99.6]}, "LDA": {"a_b_c_A": [5.242, 5.077, 5.16], "angles_deg": [90.0, 90.0, 99.6]}, "gap_eV": {"r²SCAN+rVV10": 4.15, "r²SCAN": 4.23, "PBEsol": 3.73, "LDA": 3.67, "HSE06": 5.28}, "last_filled_and_first_empty_levels'_shifts_from_the_polar_phase_eV": {"HSE06": [0.01, 0.23]}, "lowest_sites_found": [{"what": "anion vacancy", "bonded_sites": ["Ca", "Hf", "Zr"], "nearest_dopant_A": 2.1, "nearest_vacancy_A": 7.5}, {"what": "anion vacancy", "bonded_sites": ["Ca", "Hf", "Zr"], "nearest_dopant_A": 2.1, "nearest_vacancy_A": 7.5}]}, "antipolar orthorhombic (Pbca)": {"search": "PET-MAD relaxed 171 starts, of which 170 kept this phase, and r²SCAN+rVV10 refined 15.", "r²SCAN+rVV10": {"a_b_c_A": [5.247, 5.001, 5.095], "volume_per_cation_site_A3": 33.42, "by_element": {"Ca": {"coordination": 5.8, "bond_A": 2.309, "bader_charge_e": 1.59}, "Hf": {"coordination": 6.6, "bond_A": 2.124, "bader_charge_e": 2.72}, "Zr": {"coordination": 6.6, "bond_A": 2.15, "bader_charge_e": 2.68}, "O": {"coordination": 3.4, "bond_A": 2.133, "bader_charge_e": -1.36}}}, "r²SCAN": {"a_b_c_A": [5.257, 5.017, 5.109]}, "PBEsol": {"a_b_c_A": [5.242, 4.999, 5.09]}, "LDA": {"a_b_c_A": [5.201, 4.957, 5.046]}, "gap_eV": {"r²SCAN+rVV10": 4.19, "r²SCAN": 4.27, "PBEsol": 3.75, "LDA": 3.71, "HSE06": 5.35}, "last_filled_and_first_empty_levels'_shifts_from_the_polar_phase_eV": {"HSE06": [-0.12, 0.17]}, "lowest_sites_found": [{"what": "anion vacancy", "bonded_sites": ["Ca", "Hf", "Hf"], "nearest_dopant_A": 2.0, "nearest_vacancy_A": 6.5}, {"what": "anion vacancy", "bonded_sites": ["Ca", "Hf", "Hf"], "nearest_dopant_A": 2.0, "nearest_vacancy_A": 6.5}]}, "tetragonal (P4₂/nmc)": {"search": "PET-MAD relaxed 179 starts, of which 178 kept this phase, and r²SCAN+rVV10 refined 18.", "r²SCAN+rVV10": {"a_b_c_A": [5.138, 5.096, 5.095], "volume_per_cation_site_A3": 33.35, "by_element": {"Ca": {"coordination": 6.7, "bond_A": 2.359, "bader_charge_e": 1.6}, "Hf": {"coordination": 6.7, "bond_A": 2.132, "bader_charge_e": 2.73}, "Zr": {"coordination": 6.8, "bond_A": 2.155, "bader_charge_e": 2.69}, "O": {"coordination": 3.4, "bond_A": 2.145, "bader_charge_e": -1.37}}, "rms_shift_from_the_pure_phase_A": 0.35, "share_of_Hf_and_Zr_with_eight_bonds_of_those_that_vacancies_allow": 0.44}, "r²SCAN": {"a_b_c_A": [5.155, 5.108, 5.108]}, "PBEsol": {"a_b_c_A": [5.131, 5.092, 5.091]}, "LDA": {"a_b_c_A": [5.082, 5.049, 5.046]}, "gap_eV": {"r²SCAN+rVV10": 4.52, "r²SCAN": 4.53, "PBEsol": 4.01, "LDA": 4.03, "HSE06": 5.67}, "last_filled_and_first_empty_levels'_shifts_from_the_polar_phase_eV": {"HSE06": [-0.01, 0.59]}, "lowest_sites_found": [{"what": "anion vacancy", "bonded_sites": ["Ca", "Hf", "Zr", "Zr"], "nearest_dopant_A": 2.1, "nearest_vacancy_A": 3.3}, {"what": "anion vacancy", "bonded_sites": ["Ca", "Hf", "Hf", "Hf"], "nearest_dopant_A": 2.1, "nearest_vacancy_A": 3.3}]}, "non-polar orthorhombic (Pbcn)": {"search": "PET-MAD relaxed 283 starts, of which 193 kept this phase, and r²SCAN+rVV10 refined 11.", "not_found": "In r²SCAN+rVV10 it relaxed to a structure nearer to the tetragonal phase. It ended 0.44 Å rms from the pure tetragonal phase, with 6 atoms over 0.7 Å from its sites, and 30% of the way to the polar phase. That end lies at +16.0 meV per formula unit from the polar phase."}}, "r²SCAN+rVV10_structure_of_the_polar_phase": {"cell_A": [[10.498, 0.0, 0.0], [0.0, 10.065, 0.0], [0.0, 0.0, 10.186]], "fractional_positions": {"Ca": "0.0123 0.0071 0.0087; 0.2379 0.5098 0.2538", "Hf": "0.0174 0.0107 0.4961; 0.9817 0.2422 0.7502; 0.0199 0.5071 0.4976; 0.9874 0.7414 0.2529; 0.2303 0.0058 0.7466; 0.2585 0.2319 0.9813; 0.2655 0.2408 0.5031; 0.2333 0.5067 0.7503; 0.2682 0.7425 0.4977; 0.5167 0.0111 0.0027; 0.5007 0.2357 0.2609; 0.4848 0.2414 0.7502; 0.5085 0.5076 0.9972; 0.5136 0.5134 0.4981; 0.4813 0.7422 0.2494; 0.4823 0.7424 0.7497; 0.7427 0.0098 0.2465; 0.7355 0.0112 0.7487; 0.7665 0.2428 0.9991; 0.7693 0.2424 0.5019; 0.7314 0.5099 0.7523; 0.7476 0.7366 0.0101; 0.7658 0.7435 0.5017", "Zr": "0.9849 0.2453 0.2483; 0.0153 0.5132 0.0044; 0.9906 0.7335 0.7330; 0.2342 0.0134 0.2533; 0.2647 0.7437 0.9981; 0.5176 0.0064 0.5022; 0.7335 0.5085 0.2541", "O": "0.1448 0.1578 0.1284; 0.1184 0.1510 0.3766; 0.1314 0.1438 0.6228; 0.1228 0.1527 0.8657; 0.0608 0.4111 0.1745; 0.1785 0.4064 0.4473; 0.0640 0.4132 0.6856; 0.1880 0.4138 0.9384; 0.1206 0.6653 0.1174; 0.1159 0.6513 0.3797; 0.1358 0.6435 0.6223; 0.1126 0.6413 0.8688; 0.0700 0.9169 0.2107; 0.1898 0.9182 0.4417; 0.0633 0.9104 0.6788; 0.1787 0.9000 0.9151; 0.3882 0.1372 0.1237; 0.3726 0.1109 0.3746; 0.3852 0.1074 0.6253; 0.3674 0.0977 0.8732; 0.4243 0.3487 0.4170; 0.3166 0.3376 0.6838; 0.4282 0.3398 0.9281; 0.3870 0.6146 0.1190; 0.3758 0.6162 0.3797; 0.3821 0.6042 0.6260; 0.3641 0.6072 0.8721; 0.3247 0.8542 0.1711; 0.4326 0.8476 0.4238; 0.3197 0.8407 0.6765; 0.4396 0.8434 0.9266; 0.6373 0.1427 0.1272; 0.6247 0.1418 0.3778; 0.6344 0.1478 0.6272; 0.6135 0.1442 0.8781; 0.5455 0.4079 0.1764; 0.6744 0.4048 0.4271; 0.5664 0.4117 0.6809; 0.6820 0.4144 0.9304; 0.6281 0.6399 0.1294; 0.6176 0.6479 0.3774; 0.6335 0.6449 0.6270; 0.6111 0.6442 0.8769; 0.5760 0.9068 0.1744; 0.6865 0.9083 0.4251; 0.5701 0.9086 0.6783; 0.6948 0.9114 0.9288; 0.8783 0.1191 0.1298; 0.8690 0.1050 0.3770; 0.8840 0.1073 0.6232; 0.8609 0.1140 0.8696; 0.8083 0.3453 0.1777; 0.9271 0.3450 0.4271; 0.8147 0.3439 0.6778; 0.9281 0.3502 0.9240; 0.8749 0.6075 0.1257; 0.8651 0.6083 0.3752; 0.8823 0.6016 0.6241; 0.8654 0.6429 0.8776; 0.8318 0.8510 0.1582; 0.9326 0.8394 0.4354; 0.8201 0.8422 0.6831"}}, "notes_on_the_results": {"doubts": ["The cell that is listed as tetragonal is so only on average. It has distorted with the cell's own period, and only 44% of the Hf and Zr that could have eight bonds keep them. An undistorted tetragonal phase would lie higher."]}, "run_times": ["one phase's search with PET-MAD, and its r²SCAN+rVV10 relaxations in our DFT code, 20 runs (94 atoms): 663 to 7,008 s each on 8 vCPUs (AMD EPYC, AMD EPYC 9755, Intel Xeon).", "tighter r²SCAN+rVV10 relaxations of the phases in our DFT code, 13 runs (94 atoms): 62 to 217 s each on 8 vCPUs (AMD EPYC 9755).", "r²SCAN+rVV10 single points in our DFT code, with a search for lower electronic states and Bader charges (94 atoms): 2,244 s on 8 vCPUs (AMD EPYC 9755).", "the phases, bands and saddle relaxed again in r²SCAN, in our DFT code, with steps from PET-MAD (94 atoms): 2,341 s on 8 vCPUs (Intel Xeon 6975P-C).", "tighter r²SCAN relaxations of the phases in our DFT code (94 atoms): 232 s on 8 vCPUs (AMD EPYC 9755).", "r²SCAN single points in our DFT code, with a search for lower electronic states (94 atoms): 775 s on 8 vCPUs (AMD EPYC 9755).", "the phases, bands and saddle relaxed again in PBEsol, in our DFT code, with steps from PET-MAD (94 atoms): 1,292 s on 8 vCPUs (AMD EPYC 9755).", "tighter PBEsol relaxations of the phases in our DFT code (94 atoms): 193 s on 8 vCPUs (AMD EPYC 9755).", "PBEsol single points in our DFT code, with a search for lower electronic states (94 atoms): 247 s on 8 vCPUs (AMD EPYC 9755).", "the phases, bands and saddle relaxed again in LDA, in our DFT code, with steps from PET-MAD (94 atoms): 1,523 s on 8 vCPUs (AMD EPYC 9755).", "tighter LDA relaxations of the phases in our DFT code (94 atoms): 189 s on 8 vCPUs (AMD EPYC 9755).", "LDA single points in our DFT code, with a search for lower electronic states (94 atoms): 387 s on 8 vCPUs (AMD EPYC 9755).", "HSE06 single points in our DFT code, with a search for lower electronic states (94 atoms): 70 s on one H100.", "r²SCAN+rVV10 single points in our DFT code, with a search for lower electronic states, 2 runs (94 atoms): 263 to 395 s each on 8 vCPUs (AMD EPYC 9755)."]}